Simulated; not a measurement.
{"material": "amorphous Ga₀.₅Si₀.₅O₁.₀₇N₀.₄₆ on InSb", "family": "amorphous insulators on silicon, germanium and other cubic channels", "design": {"channel": "InSb", "host": "Si", "guest": "Ga", "share": 0.5, "nitrogen": 0.3}, "what": "one periodic stack of amorphous Ga₀.₅Si₀.₅O₁.₀₇N₀.₄₆ and InSb(001), with two interfaces", "formula": "Ga43In48N43O98Sb40Si43", "method": "A stack is periodic, with two abrupt interfaces on InSb(001), and has no native oxide, interlayer, hydrogen or fixed charge. Both of the channel's faces end in In. The insulator has just enough extra anions to take the electrons of the faces' cut bonds. The insulator was melted and quenched between the faces by the learned potential PET-MAD, with every mass set to 25 u, under restraints that keep the channel whole, its back bonds free of anions, the anions apart and the film unpolarised. Then r²SCAN relaxed it for up to about eight steps at one k-point, with the channel's inner planes held, and lined up the two sides by the potentials at their atoms. The insulator's edges are medians over 6 cells of the glass alone, which PET-MAD quenched and r²SCAN relaxed. They are from PBE0 with 1/ε∞ of exact exchange, in one snapshot of PET-MAD's zero-point and 300 K vibrations. The channel's edges are HSE06's at r²SCAN's lattice, with the valence edge raised as spin–orbit coupling raises r²SCAN's. The code is our DFT code, but for the channel's lattice and spin–orbit shift and the glass's ε∞, which are VASP's.", "check_against_measurements": {"summary": "This method failed its check, against internal photoemission from one group on 12 channels and photoemission from seven groups on silicon. Between channels, a change in the insulator's conduction edge over the channel's valence edge was 0.68 eV off (root mean square), where 0.5 was allowed and predicting no change gives 0.70. A change of insulator was 0.69 eV off for electrons, against 0.64, and 0.87 for holes, against 0.92. Without silica, both were about twice as far off as predicting no change. Against internal photoemission, the conduction edges of insulators other than silica lay 0.5 eV too low on silicon, on average, and 0.5 eV too high on germanium. Barriers for holes were 0.7 eV too high on average, and Al₂O₃'s and HfO₂'s on silicon 0.9 to 2.3 eV too high. Nine of the alloy channels weren't compared, SiGe among them. The channel's gap, which the barrier for electrons subtracts, is unchecked, as are the density, the permittivity and the bonds.", "properties": {}}, "caveats": ["The potential feels no long-range field, and it sets where the ions near the interface end up, and so the interface's dipole. Melting eight pairs again in r²SCAN moved their mean barriers by up to 0.7 eV, and the standard errors leave that out.", "A stack has a gap if r²SCAN gives it over 0.3 eV at its one k-point. The others are averaged in, and the mean is unsound if they are the majority.", "By our own rule, a cell is partly crystallised if its cations' strongest Bragg peak is over half a perfect crystal's. Glassy ones have 0.15 to 0.4 of it, and some lie between.", "The hybrid's gaps of these glasses can miss those of real films by about 2 eV either way. Silica's is 9.9 eV against a measured 8.9 (Afanas'ev and Stesmans, 2000)."], "caution": "Some of these results are doubtful; see the notes after them.", "this_stack": {"electron_barrier_ev": 3.11, "hole_barrier_ev": 2.168, "r2scan_gap_at_one_k_point_ev": 0.67}, "mean_of_all_stacks": {"electron_barrier_ev": 2.907, "hole_barrier_ev": 2.369, "percent_with_a_gap": 80.0}, "partly_crystallised": false, "strongest_bragg_peak_of_the_cations": 0.173, "mean_atom_of_the_channel_faces": {"bonds_to_insulator_anions": 2.312, "bonds_to_insulator_cations": 0.5, "bonds_along_the_face": 0.0, "share_with_under_four_bonds": 0.062}, "largest_force_left_ev_angstrom": 0.078, "quench_ps": 14.1, "structure_from_learned_potential": {"lattice_angstrom": [[13.113, 0.0, 0.0], [0.0, 13.113, 0.0], [0.0, 0.0, 36.263]], "sites_fractional": [["In", 0.0492, 0.0253, 0.4593], ["In", 0.271, 0.2388, 0.4611], ["In", 0.9893, 0.4569, 0.4587], ["In", 0.3218, 0.798, 0.4549], ["In", 0.522, 0.0253, 0.4404], ["In", 0.7304, 0.2, 0.4439], ["In", 0.5242, 0.5042, 0.4258], ["In", 0.7541, 0.8052, 0.4689], ["Sb", 0.1406, 0.3667, 0.4141], ["Sb", 0.3678, 0.1274, 0.4033], ["Sb", 0.1411, 0.8715, 0.4143], ["Sb", 0.3717, 0.6363, 0.4052], ["Sb", 0.6499, 0.3599, 0.397], ["Sb", 0.9024, 0.1218, 0.4071], ["Sb", 0.641, 0.8737, 0.4063], ["Sb", 0.8925, 0.6257, 0.4242], ["In", 0.0105, 0.2603, 0.362], ["In", 0.2439, 0.9961, 0.3611], ["In", 0.0033, 0.751, 0.3668], ["In", 0.2452, 0.4973, 0.3623], ["In", 0.4982, 0.2484, 0.3597], ["In", 0.7625, 0.0052, 0.3617], ["In", 0.5053, 0.7551, 0.3604], ["In", 0.7635, 0.5168, 0.3631], ["Sb", 0.125, 0.125, 0.3164], ["Sb", 0.375, 0.375, 0.3164], ["Sb", 0.125, 0.625, 0.3164], ["Sb", 0.375, 0.875, 0.3164], ["Sb", 0.625, 0.125, 0.3164], ["Sb", 0.875, 0.375, 0.3164], ["Sb", 0.625, 0.625, 0.3164], ["Sb", 0.875, 0.875, 0.3164], ["In", 0.0, 0.0, 0.2712], ["In", 0.25, 0.25, 0.2712], ["In", 0.0, 0.5, 0.2712], ["In", 0.25, 0.75, 0.2712], ["In", 0.5, 0.0, 0.2712], ["In", 0.75, 0.25, 0.2712], ["In", 0.5, 0.5, 0.2712], ["In", 0.75, 0.75, 0.2712], ["Sb", 0.125, 0.375, 0.226], ["Sb", 0.375, 0.125, 0.226], ["Sb", 0.125, 0.875, 0.226], ["Sb", 0.375, 0.625, 0.226], ["Sb", 0.625, 0.375, 0.226], ["Sb", 0.875, 0.125, 0.226], ["Sb", 0.625, 0.875, 0.226], ["Sb", 0.875, 0.625, 0.226], ["In", 0.0, 0.25, 0.1808], ["In", 0.25, 0.0, 0.1808], ["In", 0.0, 0.75, 0.1808], ["In", 0.25, 0.5, 0.1808], ["In", 0.5, 0.25, 0.1808], ["In", 0.75, 0.0, 0.1808], ["In", 0.5, 0.75, 0.1808], ["In", 0.75, 0.5, 0.1808], ["Sb", 0.125, 0.125, 0.1356], ["Sb", 0.375, 0.375, 0.1356], ["Sb", 0.125, 0.625, 0.1356], ["Sb", 0.375, 0.875, 0.1356], ["Sb", 0.625, 0.125, 0.1356], ["Sb", 0.875, 0.375, 0.1356], ["Sb", 0.625, 0.625, 0.1356], ["Sb", 0.875, 0.875, 0.1356], ["In", 0.005, 0.9972, 0.0891], ["In", 0.2552, 0.2481, 0.0882], ["In", 0.9868, 0.5123, 0.0913], ["In", 0.2486, 0.7544, 0.0874], ["In", 0.4901, 0.0071, 0.0883], ["In", 0.7624, 0.2416, 0.092], ["In", 0.4902, 0.5074, 0.0894], ["In", 0.7515, 0.7503, 0.0921], ["Sb", 0.1091, 0.3753, 0.0501], ["Sb", 0.395, 0.1482, 0.0374], ["Sb", 0.1279, 0.8809, 0.0381], ["Sb", 0.3777, 0.6347, 0.0396], ["Sb", 0.6438, 0.3869, 0.0535], ["Sb", 0.911, 0.1514, 0.0449], ["Sb", 0.6229, 0.8712, 0.0481], ["Sb", 0.8969, 0.6606, 0.0458], ["In", 0.0373, 0.2841, 0.985], ["In", 0.2369, 0.0428, 0.0003], ["In", 0.0244, 0.7523, 0.9822], ["In", 0.2314, 0.4979, 0.0066], ["In", 0.58, 0.2547, 0.9987], ["In", 0.7647, 0.0162, 0.0248], ["In", 0.5397, 0.7307, 0.996], ["In", 0.7555, 0.5339, 0.0137], ["N", 0.5835, 0.4957, 0.9098], ["Si", 0.7593, 0.9203, 0.5717], ["Ga", 0.415, 0.7247, 0.9154], ["Ga", 0.8697, 0.5516, 0.6757], ["Si", 0.2024, 0.8042, 0.5387], ["Ga", 0.1995, 0.5964, 0.9361], ["Ga", 0.4777, 0.5089, 0.8729], ["O", 0.7577, 0.6961, 0.7216], ["O", 0.3932, 0.6176, 0.5712], ["N", 0.3718, 0.4075, 0.863], ["O", 0.2861, 0.8006, 0.6539], ["O", 0.0028, 0.4524, 0.8675], ["Ga", 0.969, 0.5341, 0.9487], ["O", 0.8453, 0.9389, 0.4619], ["O", 0.5284, 0.7435, 0.7294], ["O", 0.5992, 0.5456, 0.4745], ["O", 0.2726, 0.6164, 0.6784], ["O", 0.3209, 0.4256, 0.6974], ["Ga", 0.6743, 0.0126, 0.6839], ["O", 0.6795, 0.1221, 0.9885], ["N", 0.7312, 0.2222, 0.8547], ["O", 0.0913, 0.0525, 0.7647], ["Si", 0.5327, 0.2838, 0.7458], ["O", 0.119, 0.125, 0.8972], ["O", 0.9914, 0.9006, 0.6602], ["O", 0.503, 0.0729, 0.591], ["N", 0.6744, 0.171, 0.6124], ["Ga", 0.6008, 0.8658, 0.7371], ["O", 0.6396, 0.9147, 0.5847], ["Ga", 0.3259, 0.424, 0.7474], ["O", 0.4295, 0.8764, 0.6095], ["O", 0.1003, 0.2355, 0.7393], ["O", 0.0061, 0.0078, 0.9457], ["O", 0.7503, 0.4896, 0.6896], ["N", 0.5434, 0.5276, 0.5396], ["Ga", 0.2682, 0.6674, 0.867], ["N", 0.2218, 0.8607, 0.5808], ["Si", 0.5544, 0.1395, 0.6253], ["N", 0.0164, 0.3975, 0.7689], ["O", 0.0852, 0.7984, 0.5242], ["Ga", 0.4081, 0.2714, 0.8852], ["N", 0.6023, 0.2012, 0.7717], ["O", 0.7957, 0.392, 0.8862], ["Ga", 0.7929, 0.6243, 0.5215], ["Ga", 0.249, 0.436, 0.8912], ["N", 0.0422, 0.9881, 0.5923], ["Si", 0.5793, 0.3751, 0.9271], ["Si", 0.8324, 0.3029, 0.8583], ["O", 0.9005, 0.8519, 0.718], ["Ga", 0.2589, 0.0241, 0.513], ["Si", 0.8895, 0.4099, 0.7835], ["N", 0.9091, 0.6454, 0.5561], ["Si", 0.2311, 0.5031, 0.6866], ["O", 0.488, 0.37, 0.9604], ["Si", 0.5696, 0.8883, 0.9218], ["Ga", 0.699, 0.185, 0.8079], ["O", 0.8001, 0.3981, 0.7523], ["N", 0.4162, 0.652, 0.8705], ["N", 0.7052, 0.8554, 0.7717], ["N", 0.8193, 0.5131, 0.9597], ["N", 0.7475, 0.4881, 0.5222], ["Ga", 0.6251, 0.6425, 0.718], ["N", 0.1035, 0.2185, 0.814], ["N", 0.0938, 0.5967, 0.9726], ["Ga", 0.345, 0.3307, 0.8138], ["Si", 0.7254, 0.9472, 0.8031], ["O", 0.7678, 0.924, 0.5256], ["Ga", 0.4671, 0.0799, 0.7088], ["O", 0.5758, 0.3381, 0.5761], ["O", 0.4918, 0.848, 0.543], ["O", 0.8079, 0.1202, 0.4968], ["Si", 0.5377, 0.2456, 0.493], ["O", 0.6784, 0.7152, 0.5141], ["O", 0.984, 0.0544, 0.8281], ["O", 0.1046, 0.4879, 0.5665], ["Ga", 0.9926, 0.6955, 0.5129], ["Ga", 0.7974, 0.1144, 0.6232], ["Si", 0.8831, 0.7196, 0.9073], ["Si", 0.6334, 0.1875, 0.8828], ["O", 0.9117, 0.1761, 0.6073], ["O", 0.3917, 0.5599, 0.7579], ["O", 0.1582, 0.4706, 0.6528], ["Si", 0.693, 0.0536, 0.9507], ["Ga", 0.8176, 0.7874, 0.755], ["N", 0.0337, 0.6337, 0.8293], ["Ga", 0.1704, 0.2092, 0.861], ["Si", 0.5318, 0.8476, 0.586], ["Si", 0.8287, 0.3919, 0.5289], ["O", 0.6753, 0.8712, 0.6879], ["Si", 0.0888, 0.0891, 0.8074], ["Ga", 0.6689, 0.24, 0.568], ["Ga", 0.554, 0.6505, 0.511], ["O", 0.7293, 0.6199, 0.6024], ["Ga", 0.9118, 0.9819, 0.6934], ["Si", 0.3451, 0.6183, 0.5297], ["O", 0.8924, 0.9758, 0.889], ["Si", 0.463, 0.3077, 0.5916], ["O", 0.5604, 0.1095, 0.8597], ["N", 0.322, 0.2084, 0.8483], ["N", 0.008, 0.2091, 0.5462], ["N", 0.5491, 0.2777, 0.8975], ["Ga", 0.2482, 0.039, 0.6745], ["Ga", 0.3206, 0.0737, 0.8301], ["Si", 0.0696, 0.1197, 0.7274], ["O", 0.9421, 0.2643, 0.877], ["O", 0.3973, 0.2225, 0.5654], ["O", 0.6185, 0.3482, 0.7216], ["O", 0.6283, 0.9391, 0.8325], ["Si", 0.907, 0.9433, 0.9316], ["O", 0.0026, 0.5974, 0.7525], ["O", 0.4618, 0.2152, 0.7191], ["Ga", 0.7148, 0.768, 0.8726], ["N", 0.1748, 0.1118, 0.485], ["N", 0.2994, 0.5052, 0.5134], ["N", 0.4533, 0.3641, 0.7736], ["O", 0.8759, 0.5242, 0.8011], ["O", 0.5535, 0.0676, 0.6615], ["N", 0.8343, 0.838, 0.5954], ["Si", 0.9504, 0.621, 0.793], ["Ga", 0.9862, 0.7738, 0.6843], ["Si", 0.1701, 0.9835, 0.5907], ["O", 0.1623, 0.5026, 0.7253], ["Ga", 0.977, 0.5291, 0.5757], ["N", 0.2362, 0.3606, 0.7817], ["O", 0.0244, 0.8739, 0.8471], ["O", 0.2261, 0.2978, 0.5183], ["O", 0.2387, 0.6846, 0.5348], ["Si", 0.8442, 0.999, 0.5002], ["Ga", 0.9706, 0.2938, 0.5896], ["Si", 0.4179, 0.9098, 0.515], ["O", 0.3207, 0.3583, 0.0004], ["O", 0.804, 0.993, 0.9558], ["O", 0.8583, 0.3281, 0.8154], ["O", 0.68, 0.867, 0.9049], ["Si", 0.619, 0.64, 0.6207], ["O", 0.4813, 0.2411, 0.6294], ["O", 0.222, 0.7664, 0.8384], ["Si", 0.4598, 0.1201, 0.5531], ["O", 0.4192, 0.6847, 0.5015], ["N", 0.9754, 0.3761, 0.9393], ["Ga", 0.4016, 0.7019, 0.7524], ["Si", 0.1132, 0.0714, 0.9367], ["N", 0.2897, 0.476, 0.9414], ["N", 0.5815, 0.1665, 0.4601], ["Ga", 0.163, 0.5256, 0.5247], ["Si", 0.7028, 0.4393, 0.7274], ["O", 0.8186, 0.0302, 0.5791], ["Ga", 0.5132, 0.4983, 0.7752], ["O", 0.562, 0.1754, 0.5324], ["N", 0.506, 0.7912, 0.9434], ["Si", 0.0412, 0.4894, 0.7345], ["O", 0.9601, 0.0138, 0.5159], ["O", 0.1972, 0.0704, 0.5579], ["O", 0.2775, 0.7104, 0.9219], ["O", 0.1333, 0.0862, 0.6917], ["N", 0.6281, 0.5314, 0.748], ["Si", 0.0373, 0.4468, 0.651], ["O", 0.5946, 0.9782, 0.9521], ["N", 0.8711, 0.6913, 0.4804], ["N", 0.8776, 0.6949, 0.6576], ["O", 0.4197, 0.2893, 0.4938], ["O", 0.9521, 0.0952, 0.7159], ["Si", 0.0406, 0.571, 0.87], ["Ga", 0.9628, 0.0808, 0.5676], ["Ga", 0.34, 0.3756, 0.5328], ["Si", 0.2413, 0.7328, 0.6888], ["O", 0.1902, 0.0364, 0.827], ["O", 0.4544, 0.8946, 0.4723], ["N", 0.5694, 0.0052, 0.7334], ["O", 0.298, 0.7609, 0.7273], ["O", 0.5231, 0.5524, 0.8241], ["Ga", 0.816, 0.3875, 0.9355], ["N", 0.1717, 0.5635, 0.8835], ["O", 0.8064, 0.013, 0.6582], ["Ga", 0.8466, 0.6968, 0.6023], ["O", 0.2094, 0.9991, 0.9473], ["O", 0.8305, 0.9242, 0.8246], ["Si", 0.0165, 0.3527, 0.8935], ["Si", 0.3563, 0.3696, 0.9583], ["O", 0.7186, 0.121, 0.7115], ["N", 0.9226, 0.8127, 0.9394], ["N", 0.3955, 0.4129, 0.5813], ["O", 0.6044, 0.7217, 0.8493], ["Ga", 0.6884, 0.5741, 0.9357], ["O", 0.5381, 0.5466, 0.6158], ["Si", 0.6562, 0.0967, 0.7492], ["N", 0.9816, 0.4741, 0.6929], ["O", 0.3352, 0.2775, 0.9293], ["O", 0.1416, 0.3311, 0.8897], ["O", 0.3486, 0.0175, 0.705], ["Si", 0.5013, 0.677, 0.8325], ["Si", 0.3063, 0.8742, 0.619], ["Ga", 0.9022, 0.222, 0.5092], ["O", 0.6097, 0.3479, 0.4978], ["Si", 0.9324, 0.9539, 0.847], ["N", 0.896, 0.355, 0.4905], ["Si", 0.116, 0.3044, 0.7774], ["O", 0.8997, 0.7307, 0.7885], ["O", 0.6408, 0.6135, 0.9828], ["O", 0.4466, 0.735, 0.7995], ["Si", 0.5292, 0.9914, 0.8502], ["O", 0.78, 0.2794, 0.5413], ["Si", 0.4712, 0.5209, 0.5788], ["O", 0.8533, 0.7684, 0.8676], ["O", 0.4288, 0.9949, 0.8245], ["O", 0.9639, 0.5263, 0.6266], ["N", 0.253, 0.9934, 0.6271], ["O", 0.1178, 0.7428, 0.6917], ["N", 0.4017, 0.0362, 0.5252], ["Si", 0.6231, 0.4669, 0.5104], ["Ga", 0.1421, 0.1899, 0.5291], ["O", 0.9022, 0.4073, 0.5662], ["Ga", 0.7549, 0.7604, 0.6758], ["N", 0.7349, 0.064, 0.7849], ["O", 0.1188, 0.155, 0.9721], ["Ga", 0.9488, 0.9038, 0.6128], ["O", 0.6375, 0.6705, 0.6643], ["O", 0.6809, 0.3398, 0.9514], ["O", 0.4969, 0.9328, 0.8885], ["O", 0.7601, 0.6772, 0.9139], ["O", 0.0594, 0.5749, 0.4955], ["Ga", 0.0876, 0.7642, 0.8332], ["O", 0.5679, 0.7371, 0.5992], ["O", 0.0272, 0.3376, 0.6311], ["N", 0.9699, 0.622, 0.9057], ["N", 0.2853, 0.8748, 0.5097], ["O", 0.6914, 0.1275, 0.916]]}, "structure_after_r2scan": {"lattice_angstrom": [[13.113, 0.0, 0.0], [0.0, 13.113, 0.0], [0.0, 0.0, 36.263]], "sites_fractional": [["In", 0.0357, 0.02, 0.4588], ["In", 0.2551, 0.2389, 0.4616], ["In", 0.9613, 0.4717, 0.4584], ["In", 0.3074, 0.793, 0.4552], ["In", 0.51, 0.0277, 0.4417], ["In", 0.7208, 0.2136, 0.4443], ["In", 0.5184, 0.5035, 0.4267], ["In", 0.7445, 0.8029, 0.4729], ["Sb", 0.126, 0.3746, 0.4164], ["Sb", 0.3576, 0.1298, 0.4035], ["Sb", 0.1284, 0.8656, 0.4132], ["Sb", 0.368, 0.636, 0.4042], ["Sb", 0.6476, 0.3679, 0.3942], ["Sb", 0.8923, 0.1243, 0.4082], ["Sb", 0.6332, 0.8768, 0.4097], ["Sb", 0.8565, 0.6319, 0.4207], ["In", 0.0081, 0.259, 0.3632], ["In", 0.2385, 0.9913, 0.3622], ["In", 0.9862, 0.7323, 0.3666], ["In", 0.24, 0.4936, 0.3631], ["In", 0.4956, 0.2468, 0.3606], ["In", 0.7579, 0.0009, 0.3631], ["In", 0.5065, 0.7563, 0.3614], ["In", 0.7753, 0.5229, 0.3598], ["Sb", 0.125, 0.125, 0.3164], ["Sb", 0.375, 0.375, 0.3164], ["Sb", 0.125, 0.625, 0.3164], ["Sb", 0.375, 0.875, 0.3164], ["Sb", 0.625, 0.125, 0.3164], ["Sb", 0.875, 0.375, 0.3164], ["Sb", 0.625, 0.625, 0.3164], ["Sb", 0.875, 0.875, 0.3164], ["In", 0.0, 0.0, 0.2712], ["In", 0.25, 0.25, 0.2712], ["In", 0.0, 0.5, 0.2712], ["In", 0.25, 0.75, 0.2712], ["In", 0.5, 0.0, 0.2712], ["In", 0.75, 0.25, 0.2712], ["In", 0.5, 0.5, 0.2712], ["In", 0.75, 0.75, 0.2712], ["Sb", 0.125, 0.375, 0.226], ["Sb", 0.375, 0.125, 0.226], ["Sb", 0.125, 0.875, 0.226], ["Sb", 0.375, 0.625, 0.226], ["Sb", 0.625, 0.375, 0.226], ["Sb", 0.875, 0.125, 0.226], ["Sb", 0.625, 0.875, 0.226], ["Sb", 0.875, 0.625, 0.226], ["In", 0.0, 0.25, 0.1808], ["In", 0.25, 0.0, 0.1808], ["In", 0.0, 0.75, 0.1808], ["In", 0.25, 0.5, 0.1808], ["In", 0.5, 0.25, 0.1808], ["In", 0.75, 0.0, 0.1808], ["In", 0.5, 0.75, 0.1808], ["In", 0.75, 0.5, 0.1808], ["Sb", 0.125, 0.125, 0.1356], ["Sb", 0.375, 0.375, 0.1356], ["Sb", 0.125, 0.625, 0.1356], ["Sb", 0.375, 0.875, 0.1356], ["Sb", 0.625, 0.125, 0.1356], ["Sb", 0.875, 0.375, 0.1356], ["Sb", 0.625, 0.625, 0.1356], ["Sb", 0.875, 0.875, 0.1356], ["In", 0.0052, 0.9968, 0.0886], ["In", 0.255, 0.2481, 0.0873], ["In", 0.987, 0.5122, 0.0913], ["In", 0.2463, 0.7556, 0.0871], ["In", 0.4905, 0.0059, 0.0878], ["In", 0.759, 0.2443, 0.0918], ["In", 0.4891, 0.507, 0.0896], ["In", 0.7485, 0.7528, 0.0922], ["Sb", 0.1012, 0.3688, 0.05], ["Sb", 0.3904, 0.1427, 0.0362], ["Sb", 0.1216, 0.8766, 0.0367], ["Sb", 0.3705, 0.6295, 0.0398], ["Sb", 0.6368, 0.3839, 0.0524], ["Sb", 0.9056, 0.1512, 0.0436], ["Sb", 0.6197, 0.8683, 0.0462], ["Sb", 0.8912, 0.6576, 0.0457], ["In", 0.0248, 0.2775, 0.9849], ["In", 0.23, 0.0391, 0.9988], ["In", 0.0123, 0.7457, 0.982], ["In", 0.2233, 0.4924, 0.0067], ["In", 0.5695, 0.2507, 0.9981], ["In", 0.7628, 0.0115, 0.0223], ["In", 0.5293, 0.7262, 0.996], ["In", 0.7464, 0.5323, 0.0137], ["N", 0.5713, 0.4904, 0.9102], ["Si", 0.7443, 0.916, 0.5708], ["Ga", 0.4029, 0.7192, 0.916], ["Ga", 0.856, 0.5458, 0.6771], ["Si", 0.188, 0.8019, 0.5389], ["Ga", 0.1853, 0.591, 0.9365], ["Ga", 0.4643, 0.5029, 0.8735], ["O", 0.7426, 0.6903, 0.7227], ["O", 0.3745, 0.6134, 0.5707], ["N", 0.3583, 0.4014, 0.8638], ["O", 0.2714, 0.7958, 0.6537], ["O", 0.9892, 0.4472, 0.868], ["Ga", 0.9554, 0.5283, 0.9489], ["O", 0.8293, 0.9407, 0.4605], ["O", 0.5134, 0.739, 0.7297], ["O", 0.5862, 0.5481, 0.4754], ["O", 0.2533, 0.6105, 0.6774], ["O", 0.3066, 0.4216, 0.6982], ["Ga", 0.6587, 0.0075, 0.6842], ["O", 0.6703, 0.1176, 0.9887], ["N", 0.717, 0.217, 0.8551], ["O", 0.0741, 0.0486, 0.7652], ["Si", 0.5185, 0.2788, 0.7466], ["O", 0.1027, 0.1205, 0.8975], ["O", 0.9749, 0.896, 0.6598], ["O", 0.4893, 0.0701, 0.5894], ["N", 0.6595, 0.1663, 0.6118], ["Ga", 0.5865, 0.8612, 0.7376], ["O", 0.6241, 0.9103, 0.5835], ["Ga", 0.3113, 0.4192, 0.7483], ["O", 0.4138, 0.8766, 0.6094], ["O", 0.0821, 0.2326, 0.7404], ["O", 0.9946, 0.002, 0.9466], ["O", 0.7357, 0.4845, 0.6904], ["N", 0.5251, 0.5261, 0.5397], ["Ga", 0.2543, 0.6627, 0.8681], ["N", 0.2078, 0.8579, 0.5808], ["Si", 0.5395, 0.1346, 0.6245], ["N", 0.0018, 0.394, 0.7708], ["O", 0.071, 0.7996, 0.5246], ["Ga", 0.3936, 0.2659, 0.8863], ["N", 0.5893, 0.1967, 0.7721], ["O", 0.7815, 0.3856, 0.8878], ["Ga", 0.7776, 0.6266, 0.5261], ["Ga", 0.2357, 0.4309, 0.892], ["N", 0.0262, 0.9842, 0.5914], ["Si", 0.5664, 0.37, 0.9274], ["Si", 0.8178, 0.2976, 0.8593], ["O", 0.8841, 0.8479, 0.7178], ["Ga", 0.2443, 0.0211, 0.5125], ["Si", 0.8743, 0.4065, 0.7847], ["N", 0.8981, 0.639, 0.5608], ["Si", 0.2151, 0.4972, 0.6876], ["O", 0.4754, 0.365, 0.9607], ["Si", 0.5583, 0.8831, 0.9223], ["Ga", 0.6868, 0.18, 0.8082], ["O", 0.7859, 0.3936, 0.7532], ["N", 0.4022, 0.6463, 0.8711], ["N", 0.6907, 0.8502, 0.7721], ["N", 0.8069, 0.5076, 0.9599], ["N", 0.7318, 0.4888, 0.5239], ["Ga", 0.6097, 0.6374, 0.7192], ["N", 0.0893, 0.2132, 0.8148], ["N", 0.0799, 0.5911, 0.9728], ["Ga", 0.3301, 0.3252, 0.8146], ["Si", 0.7105, 0.9423, 0.8034], ["O", 0.7516, 0.9251, 0.5244], ["Ga", 0.454, 0.0755, 0.7087], ["O", 0.5596, 0.3339, 0.575], ["O", 0.4749, 0.8442, 0.5429], ["O", 0.7961, 0.1217, 0.4952], ["Si", 0.5235, 0.2466, 0.492], ["O", 0.6586, 0.7162, 0.5165], ["O", 0.968, 0.0492, 0.8283], ["O", 0.0884, 0.4771, 0.5665], ["Ga", 0.9748, 0.6973, 0.5177], ["Ga", 0.7818, 0.1091, 0.623], ["Si", 0.8694, 0.714, 0.9077], ["Si", 0.6192, 0.1825, 0.8831], ["O", 0.8952, 0.1713, 0.6064], ["O", 0.3784, 0.5544, 0.758], ["O", 0.1424, 0.4599, 0.6543], ["Si", 0.6804, 0.0486, 0.951], ["Ga", 0.8033, 0.7829, 0.7557], ["N", 0.0203, 0.6282, 0.8297], ["Ga", 0.1565, 0.2047, 0.8616], ["Si", 0.5155, 0.8452, 0.586], ["Si", 0.812, 0.3915, 0.5294], ["O", 0.6606, 0.8661, 0.6883], ["Si", 0.0733, 0.084, 0.8081], ["Ga", 0.6546, 0.2375, 0.5682], ["Ga", 0.5363, 0.6511, 0.5127], ["O", 0.7111, 0.6199, 0.6019], ["Ga", 0.8961, 0.9775, 0.6933], ["Si", 0.3265, 0.6141, 0.5294], ["O", 0.8794, 0.9719, 0.8899], ["Si", 0.4474, 0.3035, 0.5909], ["O", 0.5455, 0.1049, 0.8601], ["N", 0.3069, 0.2025, 0.8495], ["N", 0.9924, 0.2057, 0.5458], ["N", 0.5354, 0.2728, 0.8979], ["Ga", 0.2332, 0.0358, 0.6746], ["Ga", 0.3047, 0.0675, 0.8318], ["Si", 0.0536, 0.1166, 0.7281], ["O", 0.9284, 0.2593, 0.8775], ["O", 0.382, 0.2193, 0.5643], ["O", 0.6036, 0.3441, 0.7224], ["O", 0.6121, 0.9347, 0.8322], ["Si", 0.8956, 0.9379, 0.932], ["O", 0.9874, 0.5926, 0.753], ["O", 0.4482, 0.2103, 0.7195], ["Ga", 0.7013, 0.763, 0.873], ["N", 0.1597, 0.109, 0.4844], ["N", 0.2802, 0.5012, 0.5132], ["N", 0.4382, 0.3585, 0.7743], ["O", 0.8601, 0.5218, 0.8015], ["O", 0.5389, 0.0627, 0.6608], ["N", 0.8193, 0.8334, 0.5942], ["Si", 0.9364, 0.6173, 0.7936], ["Ga", 0.9706, 0.7702, 0.6845], ["Si", 0.154, 0.9797, 0.5907], ["O", 0.1473, 0.4977, 0.7264], ["Ga", 0.9632, 0.5218, 0.5783], ["N", 0.2216, 0.3547, 0.7823], ["O", 0.01, 0.8696, 0.8481], ["O", 0.211, 0.2928, 0.5185], ["O", 0.2215, 0.6819, 0.5341], ["Si", 0.8293, 0.0, 0.499], ["Ga", 0.9546, 0.2892, 0.5898], ["Si", 0.4027, 0.9067, 0.5146], ["O", 0.3118, 0.3525, 0.0015], ["O", 0.7927, 0.9889, 0.9563], ["O", 0.8428, 0.3258, 0.8167], ["O", 0.6685, 0.8638, 0.9049], ["Si", 0.6017, 0.638, 0.6212], ["O", 0.466, 0.236, 0.6284], ["O", 0.2069, 0.7617, 0.8399], ["Si", 0.4458, 0.1181, 0.5517], ["O", 0.4009, 0.6799, 0.5009], ["N", 0.963, 0.3707, 0.9397], ["Ga", 0.3875, 0.6962, 0.7527], ["Si", 0.101, 0.0659, 0.9368], ["N", 0.2764, 0.4694, 0.9424], ["N", 0.5705, 0.1723, 0.458], ["Ga", 0.1435, 0.5202, 0.5248], ["Si", 0.6883, 0.4349, 0.7284], ["O", 0.8034, 0.0255, 0.5787], ["Ga", 0.499, 0.4926, 0.7761], ["O", 0.5469, 0.1737, 0.5306], ["N", 0.4957, 0.785, 0.9435], ["Si", 0.0264, 0.4838, 0.7359], ["O", 0.9454, 0.0114, 0.5148], ["O", 0.1827, 0.0658, 0.5575], ["O", 0.2655, 0.7039, 0.9231], ["O", 0.1213, 0.0856, 0.6931], ["N", 0.6139, 0.5266, 0.7492], ["Si", 0.0213, 0.4368, 0.6531], ["O", 0.5831, 0.9723, 0.953], ["N", 0.8554, 0.6975, 0.4888], ["N", 0.8623, 0.69, 0.6587], ["O", 0.4043, 0.287, 0.4924], ["O", 0.9375, 0.0912, 0.7153], ["Si", 0.0273, 0.5656, 0.8705], ["Ga", 0.9465, 0.0772, 0.5671], ["Ga", 0.3219, 0.3736, 0.5336], ["Si", 0.2259, 0.7275, 0.6885], ["O", 0.1748, 0.0305, 0.8271], ["O", 0.4394, 0.8911, 0.4717], ["N", 0.5562, 0.0011, 0.7332], ["O", 0.2844, 0.7535, 0.7267], ["O", 0.5089, 0.5468, 0.8249], ["Ga", 0.8035, 0.3805, 0.9369], ["N", 0.1582, 0.5578, 0.8842], ["O", 0.7912, 0.0077, 0.658], ["Ga", 0.8319, 0.6928, 0.6044], ["O", 0.1992, 0.995, 0.946], ["O", 0.8139, 0.9192, 0.8262], ["Si", 0.003, 0.3475, 0.8939], ["Si", 0.3443, 0.3634, 0.9591], ["O", 0.7043, 0.1161, 0.7115], ["N", 0.9102, 0.8076, 0.9396], ["N", 0.3801, 0.4093, 0.5814], ["O", 0.5898, 0.7166, 0.8503], ["Ga", 0.6763, 0.5681, 0.936], ["O", 0.5212, 0.5444, 0.6159], ["Si", 0.6429, 0.0924, 0.7495], ["N", 0.9662, 0.466, 0.6947], ["O", 0.3225, 0.2706, 0.9306], ["O", 0.1282, 0.3263, 0.8902], ["O", 0.338, 0.0103, 0.7026], ["Si", 0.4869, 0.6714, 0.8332], ["Si", 0.2909, 0.8715, 0.6193], ["Ga", 0.8889, 0.2234, 0.5091], ["O", 0.5936, 0.3506, 0.4966], ["Si", 0.9173, 0.949, 0.8476], ["N", 0.8779, 0.3563, 0.49], ["Si", 0.1006, 0.3, 0.7787], ["O", 0.8888, 0.7284, 0.7886], ["O", 0.6296, 0.6086, 0.9832], ["O", 0.432, 0.7281, 0.8], ["Si", 0.5146, 0.9867, 0.851], ["O", 0.7632, 0.2778, 0.5404], ["Si", 0.454, 0.5183, 0.5791], ["O", 0.8399, 0.761, 0.8677], ["O", 0.4127, 0.9891, 0.8259], ["O", 0.9477, 0.5164, 0.6289], ["N", 0.2357, 0.9897, 0.6274], ["O", 0.1027, 0.7403, 0.6914], ["N", 0.3881, 0.0344, 0.5234], ["Si", 0.6084, 0.4682, 0.5112], ["Ga", 0.1264, 0.1847, 0.5293], ["O", 0.8864, 0.4024, 0.5666], ["Ga", 0.7396, 0.7544, 0.6771], ["N", 0.7217, 0.0587, 0.785], ["O", 0.109, 0.149, 0.9724], ["Ga", 0.9317, 0.9014, 0.6124], ["O", 0.6226, 0.6657, 0.6649], ["O", 0.6671, 0.3334, 0.9522], ["O", 0.4844, 0.9281, 0.8895], ["O", 0.7468, 0.6729, 0.9148], ["O", 0.0397, 0.5752, 0.4972], ["Ga", 0.0723, 0.7594, 0.8343], ["O", 0.5482, 0.7348, 0.6003], ["O", 0.0117, 0.3294, 0.6317], ["N", 0.9564, 0.6167, 0.9062], ["N", 0.2705, 0.8717, 0.5093], ["O", 0.6768, 0.1216, 0.9163]]}, "definitions": "The barrier for holes is the channel's valence edge less the insulator's, and that for electrons is the insulator's conduction edge less the channel's. By our own rule, the glass's valence edge passes over one filled level for every 20 anions, which in oxides usually puts it 0.2 to 0.7 eV under the highest, and with nitrogen can put it further. Its conduction edge passes over up to as many empty levels that are spread over fewer than ten atoms.", "notes_on_the_results": {"caveats": ["The channel has next to no gap in this calculation, and any that the real one has would lower the barrier for electrons."]}, "run_times": ["r²SCAN and HSE06 on the channel's crystal in our DFT code (8 atoms): 59 s on 16 vCPUs (AMD EPYC).", "melt, quench and vibrations of the glass with PET-MAD, 6 runs (126 atoms): 2,041 to 3,072 s each on 4 vCPUs (AMD EPYC).", "r²SCAN relaxation of the glass in our DFT code, 6 runs (126 atoms): 145 to 223 s each on 16 vCPUs (AMD EPYC).", "levels of the glass in our DFT code, once with HSE06 and twice with dielectric-dependent PBE0, 6 runs (126 atoms): 369 to 1,123 s each on 16 vCPUs (AMD EPYC, Intel Xeon).", "melt and quench of the insulator on the channel with PET-MAD, 10 runs (315 atoms): 824 to 2,307 s each on 16 vCPUs (AMD EPYC, Intel Xeon).", "r²SCAN relaxation of the stack in our DFT code, 10 runs (315 atoms): 440 to 1,023 s each on 16 vCPUs (AMD EPYC, Intel Xeon)."]}